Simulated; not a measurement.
{"formula": "NaTlPdF6", "space_group": "P4_2nm", "property": "relaxed structure and formation energy", "method": {"name": "r²SCAN", "program": "our DFT code", "known_error": "On oxides and halides in our tests, it missed measured formation enthalpies by 0.07 eV per atom and volumes by 1% on average. Its competing phases and elements may have used any of our builds. Put on one zero, their energies agreed within 0.13 meV per atom in nine of ten, but about one magnetic run in fifty ended in another state."}, "notes": ["The values with spin–orbit coupling rest on a further run, with no atom moved and the spins started along c. All the others leave it out. In our tests on six compounds, our DFT code and VASP differed by 0.01 eV per atom on average in the coupling's effect on the formation energy.", "The hull is built from a list of measured and predicted phases of these elements, in the same method. Most of those were relaxed by a learned potential and then loosely by DFT, which in a few left the potential's cell as it was.", "In our tests the cohesive energies of 22 transition metals missed by 0.4 eV per atom on average, and a compound carries its elements' errors in proportion.", "Without spin–orbit coupling, which lowers free atoms of Tl, Pb, Bi and Po, the cohesive energy is too high.", "A label such as F1 counts that element's sites, in the structure's order.", "The formation energy is relative to bcc Na, hcp Tl, fcc Pd (ferromagnetic in r²SCAN, unlike the real metal; the moments lower that metal by about 10 meV per Pd atom) and F₂ molecules.", "Our list of phases has no other structure of this formula, so none was compared.", "Its gap is called direct or indirect in the zone of the magnetic cell, which is twice as large as the crystal's primitive cell and folds its bands.", "r²SCAN can choose the wrong magnetic order, or give one to a crystal that really has none."], "caution": "Some of these results are doubtful; see the notes after them.", "structure": {"cell": {"a": 5.066, "c": 10.329}, "sites": [["Na", "2a", 0, 0, 0], ["Tl", "2a", 0, 0, 0.3332], ["Pd", "2a", 0, 0, 0.6669], ["F", "4c", 0.1877, 0.1877, 0.5004], ["F", "4c", 0.1964, 0.1964, 0.8279], ["F", "4c", 0.198, 0.198, 0.1727]], "relaxed_in": "r²SCAN", "before_relaxation": {"source": "a calculated one from the Alexandria database", "space_group": "P4_2nm", "cell": {"a": 5.155, "c": 10.483}, "sites": [["Na", "2a", 0, 0, 0], ["Tl", "2a", 0, 0, 0.3328], ["Pd", "2a", 0, 0, 0.6671], ["F", "4c", 0.1865, 0.1865, 0.501], ["F", "4c", 0.1965, 0.1965, 0.8269], ["F", "4c", 0.2, 0.2, 0.173]]}}, "values": {"formation_energy_eV_per_atom": -2.036, "energy_above_hull_meV_per_atom": 19, "cohesive_energy_eV_per_atom": 3.43, "band_gap_eV": 1.85, "gap_is_direct": true, "least_direct_gap_eV": 1.85, "density_g_per_cm3": 5.61, "volume_Å3_per_atom": 14.73, "magnetic_order": "antiferromagnetic", "kind_of_order_is_decided_in_this_method": true, "net_moment_μB_per_formula_unit": 0.0, "formation_energy_with_spin_orbit_eV_per_atom": -2.022, "band_gap_with_spin_orbit_eV": 1.79, "dimensions_of_bonding": 3, "is_polar": true, "nearest_neighbours_Å": {"Pd–F": 2.16, "Tl–F": 2.18, "Na–F": 2.24}, "neighbours": {"Na": "6 F (2 at 2.24, 2 at 2.27 and 2 at 2.28 Å) [NaF₆ octahedron, angles 77 to 103°]", "Tl": "6 F (4 at 2.18 and 2 at 2.19 Å) [TlF₆ octahedron, angles 76 to 102°]", "Pd": "6 F (2 at 2.16 and 4 at 2.18 Å) [PdF₆ octahedron, angles 76 to 102°]", "F1": "1 Pd at 2.18 Å, 1 Tl at 2.19 Å and 1 Na at 2.24 Å", "F2": "1 Tl at 2.18 Å, 1 Pd at 2.18 Å and 1 Na at 2.27 Å", "F3": "1 Pd at 2.16 Å, 1 Tl at 2.18 Å and 1 Na at 2.28 Å"}, "shortest_distances_of_other_pairs_Å": {"Na–Pd": 3.44, "Na–Tl": 3.44, "Tl–Pd": 3.45}, "lowest_mixture_of_other_formulas": [{"formula": "NaTlF4", "space_group": "P4/mmm", "share_of_atoms": 0.667, "formation_energy_eV_per_atom": -2.377, "structure_is_by_analogy": true}, {"formula": "PdF2", "space_group": "Pa-3", "share_of_atoms": 0.333, "formation_energy_eV_per_atom": -1.412, "structure_is_from": "the Materials Project"}], "energy_above_that_mixture_meV_per_atom": 19}, "notes_on_the_results": {"notes": ["DFT reaches this structure both by itself and after a learned potential has taken the relaxation's first steps. No distortion of lower symmetry was looked for, except any that an order of spins or orbitals brings, so the crystal may be unstable against one.", "Through its 6 F, Na shares edges with 1 Tl and 1 Pd, and corners with 4 Tl and 4 Pd. Through its 6 F, Tl shares edges with 1 Na and 1 Pd, and corners with 4 Na and 4 Pd. Through its 6 F, Pd shares edges with 1 Na and 1 Tl, and corners with 4 Na and 4 Tl.", "The PdF₂ in the mixture lies 2 meV per atom below its usual form, which is in space group P4_2/mnm (COD 2310524).", "Without a U, the gap in r²SCAN of a compound with moments on an open d shell can be several times too narrow."]}, "run_times": {"relaxation_and_ground_state": ["The learned potential PET-MAD, first guess at the structure, which DFT may not use (18 atoms): 11 s on 4 vCPUs (AMD EPYC).", "Our DFT code, r²SCAN single point, 12 runs: from 12 s (18 atoms, 32 k-points, light settings) to 68 s (18 atoms, 144 k-points, spin-polarised) on 4 vCPUs (Intel Xeon), summing to 6.7 min.", "Our DFT code, r²SCAN single point, 3 runs (36 atoms, spin-polarised): from 10 s (16 k-points, light settings) to 74 s (72 k-points) on 16 vCPUs (Intel Xeon), summing to 2.0 min.", "Our DFT code, r²SCAN relaxation, 2 runs (18 atoms, spin-polarised): 10 s (32 k-points, 5 steps) and 52 s (150 k-points, 9 steps) on 16 vCPUs (Intel Xeon).", "Our DFT code, r²SCAN single point with band energies, 3 runs (36 atoms, spin-polarised): from 20 s (12 k-points, bands at 13 k-points) to 2.8 min (72 k-points, bands at 74 k-points) on 16 vCPUs (Intel Xeon), summing to 4.1 min.", "Our DFT code, r²SCAN+SOC single point with band energies (36 atoms, 12 k-points, bands at 13 k-points): 70 s on 16 vCPUs (Intel Xeon).", "Together these used 2.7 vCPU-hours."]}}